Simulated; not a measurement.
{"formula": "FeTi5N6", "space_group": "C2/m", "property": "Bader charges", "method": {"name": "r²SCAN, with Bader's analysis of the density", "program": "our DFT code", "known_error": "In our tests on over 100 crystals, our DFT code's and VASP's mean charges of an element differed by 0.01 e in the median, and by about 0.3 e at most, in perchlorates, where our DFT code's match a calculation with all the electrons."}, "notes": ["A Bader charge is not an oxidation state: in a salt it's usually smaller, and in an alloy it also counts how the atoms share the space.", "Our own script averages the atoms' charges, and gives any maximum of the density on a bond between two like atoms of a non-metal or metalloid to those atoms.", "Electrons between the atoms, as in an electride, count as an atom's unless the density has a maximum there.", "The remaining notes are on the crystal's structure and ground state.", "r²SCAN can give a metal moments that are too large, or that the real one lacks, and can choose the wrong order."], "caution": "The crystal's structure or ground state is in some doubt; see the notes after the results.", "structure": {"cell": {"a": 5.184, "b": 8.972, "c": 5.185, "beta": 109.52}, "sites": [["Fe", "2a", 0, 0, 0], ["Ti", "2d", 0, 0.5, 0.5], ["Ti", "4g", 0, 0.3348, 0], ["Ti", "4h", 0, 0.1621, 0.5], ["N", "4i", 0.2547, 0, 0.7479], ["N", "8j", 0.2457, 0.3305, 0.7453]], "relaxed_in": "r²SCAN", "starting_structure": "a calculated one from the Alexandria database"}, "values": {"mean_charges_e": {"Fe": 1.27, "Ti": 1.89, "N": -1.78}, "mean_basin_volumes_Å3": {"Fe": 8.4, "Ti": 7.6, "N": 11.2}}, "ground_state": {"method": "r²SCAN", "program": "our DFT code", "energy_above_hull_meV_per_atom": 34, "magnetic_order": "ferromagnetic", "kind_of_order_is_decided_in_this_method": false}, "notes_on_the_results": {"notes": ["The remaining notes are on the crystal's structure and ground state.", "The magnetic order is undecided, since the lowest states are too close to rank with confidence."]}, "run_times": {"this_property": ["Our DFT code, r²SCAN single point with Bader charges (12 atoms, 768 k-points, spin-polarised): 45 s on 16 vCPUs (AMD EPYC)."]}}